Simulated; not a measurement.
{"formula": "SeCl4", "space_group": "C2/c", "property": "relaxed structure and ground state", "method": {"name": "r²SCAN+rVV10", "program": "dft", "in_general": "The crystal is relaxed with density functional theory in a plane-wave PAW code, using r²SCAN+rVV10, with spin. That is r²SCAN, a meta-GGA functional, with the nonlocal rVV10 term for dispersion forces. DFT starts from a learned potential's guess (PET-MAD or PET-OMat) where that lies near the starting structure, and from the starting structure too where the guess goes far. A few collinear magnetic orders are tried wherever a moment survives, and the relaxation keeps the starting symmetry unless such an order lowers it. All this is at 0 K, for perfectly ordered crystals, without zero-point energy, spin–orbit coupling or a Hubbard U."}, "values": {"volume_Å3_per_atom": 26.3, "density_g_per_cm3": 2.79, "formation_energy_eV_per_atom": -0.523, "cohesive_energy_eV_per_atom": 2.11, "band_gap_eV": 3.06, "least_direct_gap_eV": 3.12, "magnetic_order": "none"}, "structure": {"cell": {"a": 16.237, "b": 9.946, "c": 14.594, "beta": 116.78}, "sites": [["Se", "8f", 0.0015, 0.231, 0.3919], ["Se", "8f", 0.1416, 0.4773, 0.8193], ["Cl", "8f", 0.0006, 0.4927, 0.8754], ["Cl", "8f", 0.0005, 0.0102, 0.3759], ["Cl", "8f", 0.1101, 0.2442, 0.0633], ["Cl", "8f", 0.1159, 0.2431, 0.5466], ["Cl", "8f", 0.1287, 0.2549, 0.8098], ["Cl", "8f", 0.1304, 0.2473, 0.3152], ["Cl", "8f", 0.2409, 0.4925, 0.7555], ["Cl", "8f", 0.2421, 0.4833, 0.9831]], "relaxed_in": "r²SCAN+rVV10", "starting_structure": "a measured one from the Crystallography Open Database", "before_relaxation": {"space_group": "C2/c", "cell": {"a": 16.548, "b": 9.81, "c": 15.029, "beta": 116.95}, "sites": [["Se", "8f", 0.0031, 0.2327, 0.3896], ["Se", "8f", 0.1404, 0.4714, 0.8175], ["Cl", "8f", 0.0012, 0.486, 0.8734], ["Cl", "8f", 0.0019, 0.0126, 0.3757], ["Cl", "8f", 0.1036, 0.2456, 0.0665], ["Cl", "8f", 0.114, 0.2448, 0.5376], ["Cl", "8f", 0.1299, 0.2492, 0.8092], ["Cl", "8f", 0.1309, 0.2475, 0.3143], ["Cl", "8f", 0.2363, 0.4841, 0.7573], ["Cl", "8f", 0.239, 0.4748, 0.9737]]}}, "measured": ["Measured at an unlisted temperature: a = 16.548 Å, b = 9.810 Å, c = 15.029 Å and β = 116.95° (Zeitschrift für Naturforschung B 36, 1516, 1981; COD 7221331). The relaxed volume is 3.2% smaller. In the measured cell, the relaxed fractional coordinates put every atom within 0.16 Å of its measured place."], "notes_on_the_results": {"notes": ["Relaxed SeCl₄: space group C2/c, 40 atoms in the primitive cell, 26.30 Å³ per atom, 2.79 g/cm³", "Neighbours: Se1 and Se2 have 6 Cl (3 at 2.19 to 2.22 and 3 at 2.74 to 2.81 Å) [SeCl₃ trigonal pyramid]. Cl1 has 3 Se (1 at 2.74 and 2 at 2.76 Å). Cl2, Cl3, Cl4, Cl5, Cl7 and Cl8 have 1 Se at 2.19 to 2.22 Å. Cl6 has 3 Se (1 at 2.74, 1 at 2.79 and 1 at 2.81 Å).", "The strongest bonds, judged by their lengths, form separate Se₄Cl₁₆ groups, and the shortest contact between those is Cl–Cl at 3.52 Å.", "Formation energy: −0.523 eV per atom, from trigonal Se (space group P3_121) and Cl₂ molecules.", "Magnetism: no moments survive from a start with parallel spins.", "Band gap (r²SCAN+rVV10): 3.06 eV, indirect, from a point near k = (0.78, 0.03, −0.54) to the zone-boundary point k = (0.5, 0.5, 0). The least direct gap is 3.12 eV, at a point near k = (0, 0.52, 0). Here k is in the reciprocal axes of the conventional cell."]}, "run_times": {"this_calculation": ["The learned potential PET-MAD, first guess at the structure, which DFT may not use (40 atoms): 12 s on 4 vCPUs (AMD EPYC).", "r²SCAN+rVV10 single point (40 atoms, 15 k-points, spin-polarised): 22 s on 16 vCPUs (Intel Xeon).", "r²SCAN+rVV10 relaxation, 2 runs (40 atoms): 36 s (48 k-points, 2 steps) and 1.9 min (15 k-points, 8 steps) on 16 vCPUs (Intel Xeon).", "r²SCAN+rVV10 single point with band energies, 4 runs (40 atoms, 15 k-points): from 15 s (bands at 17 k-points) to 44 s (bands at 53 k-points) on 16 vCPUs, summing to 2.1 min.", "Together these used 79 vCPU-minutes."]}}